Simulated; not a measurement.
{"fragment": "CH3CHCHC", "formula": "C4H5", "face": "RuAl(100)", "about": "Part of a network of reactions for the thermal atomic layer deposition of RuAl on itself. The slab was cut from the crystal at rev-vdW-DF2's lattice (a = 2.993 Å), and is 8.8 Å thick, with its lowest 57% of atoms held and Al outermost. In rev-vdW-DF2 it had the lowest surface energy of 8 endings of 5 low-index faces that aren't polar, each in its smallest cell, at chemical potentials midway between those of the film's equilibria with its two neighbouring solids. In rev-vdW-DF2's tests of this slab with Cl, CO and an adatom, a finer k-mesh than the energies' moved an energy of adsorption by up to 0.02 eV (0.9%), a wider cell (where the site was the same) by 0.02 eV (0.9%), and more held layers by 0.02 eV (1.2%), where the percentages are of those energies' mean size.", "method": "Plane-wave PAW DFT. rev-vdW-DF2 made the structures and vibrations, from starts that learned potentials proposed, and r²SCAN+rVV10, optB88-vdW and RPBE are single points on those structures. optB88-vdW is close kin to rev-vdW-DF2, so their agreement shows little, and RPBE has no dispersion, so it binds large fragments too weakly. A star marks what is adsorbed. Each fragment is alone in its cell on a clean face, where a film that grows is crowded and rough. Energies are electronic, with no zero-point energy unless they say so. The slab is Al48Ru36, with its lowest 48 atoms held, in a cell of 1.07 nm² by 25 Å, with a dipole correction. Its k-mesh is 2×2 shifted for structures and 3×3 for energies, which are extrapolated from a Gaussian smearing of 0.2 eV. Each energy had a search for lower electronic states. rev-vdW-DF2's also tested for a magnet, and the other methods have spin only where it found one. Free molecules and solids were relaxed in rev-vdW-DF2 too, in cells and meshes of their own, and each method has one cutoff for them and the slab. Atoms count as bonded within 1.22 times the sum of their covalent radii plus 0.1 Å, and hollows of different stacking aren't told apart. Wavenumbers are with the slab held still, so by the reduced mass the stretch of a bond to one of its atoms is too low, by up to about half where that atom is much the lighter.", "search": "The learned potential PET-MAD relaxed 112 starts, which were made by docking it at random sites. It then tried 64 changes to the lowest. Another learned potential relaxed 144 more starts. DFT relaxed 3 of the proposed structures.", "known_errors": ["Against 9 binding energies of H, O and small molecules on Ru, Rh and Ir, derived from measurements, the mean absolute error was 0.33 eV (29% of the mean size) in rev-vdW-DF2, 0.49 (43%) in r²SCAN+rVV10, 0.33 (29%) in optB88-vdW and 0.29 (25%) in RPBE. In rev-vdW-DF2, all of them were too strong. RPBE's error is mostly that of NH₃ and two alkanes, which it binds too weakly or not at all. In rev-vdW-DF2, 7 differences between them of over 0.2 eV (0.61 on average) were 25% off, and 100% had the right sign. So rev-vdW-DF2 missed our pass mark (0.2 eV and 25%, with differences under 50% off and 85% right in sign). Trends between faces are barely tested. No measured case had a halogen, a precursor or a large ligand, or was on Mo or a compound.", "A random 75 early fragments were searched again, about three times as hard and from another seed. In rev-vdW-DF2 that found a state over 0.1 eV lower (3% of a mean formation energy) in 6 of them, by at most 0.8 eV. The larger ones among them had had about 50 to 65 starts on PET-MAD, where later ones have 112."], "first_starts_that_became_something_else_on_PET-MAD": {"CH3CHCC* + H*": 3, "cyclo[CCH(CH3)CH]*": 1, "CH3CHCCH*": 1}, "formation_energy_eV": {"reaction": "4 CH4(g) → CH3CHCHC* + 5.5 H2(g)", "rev-vdW-DF2": 4.22, "r²SCAN+rVV10": 4.84, "optB88-vdW": 4.14, "RPBE": 5.34, "range": "1.20 eV, 26% of their mean size (0.70 eV without RPBE)", "signs": "agree"}, "in_rev-vdW-DF2": {"bonded": "C to 3 Al and 1 Ru; C to 1 Al", "bonds_to_the_slab_Å": {"C1–Al(s)": [1.93, 2.23, 2.52], "C1–Ru(s)": [2.27], "C4–Al(s)": [2.02]}, "own_bonds_Å": {"C1–C2": 1.38, "C2–H3": 1.11, "C2–C4": 1.49, "C4–H5": 1.11, "C4–C6": 1.53, "C6–H7": 1.11, "C6–H8": 1.1, "C6–H9": 1.1}, "bader_charge_e": -2.05, "bader_charges_e": {"C1": -1.32, "C2": -0.09, "H3": 0.01, "C4": -0.56, "H5": -0.02, "C6": 0.02, "H7": -0.02, "H8": -0.04, "H9": -0.03}, "work_function_eV": {"clean": 3.36, "with_it": 3.63}, "d_band_centre_of_the_bonded_atoms_when_clean_eV": -1.24, "largest_move_of_a_slab_atom_Å": 0.22, "poses_and_their_eV_above_it_on_the_structures_mesh": [["C to 3 Al and 1 Ru; C to 1 Al", 0.0], ["C to 2 Al and 1 Ru; C to 1 Al (×2)", 0.08], ["C to 2 Al and 1 Ru; C to 1 Al (×2)", 0.15]], "structure_Å": "C1 0.00 0.00 1.01; C2 0.73 0.28 2.14; H3 0.18 0.39 3.09; C4 2.22 0.39 2.18; H5 2.60 -0.59 2.56; C6 2.73 1.49 3.10; H7 2.34 1.41 4.13; H8 2.44 2.49 2.72; H9 3.83 1.48 3.17; Ru(s) 0.52 -0.04 -1.20; Al(s) 0.92 -2.13 0.01; Al(s) 0.08 2.02 0.07; Al(s) -1.66 -0.45 0.13; Al(s) 2.65 0.40 0.21"}, "run_times": ["a search for a fragment's poses with the learned potential PET-MAD (93 atoms): 719 s on 16 vCPUs (AMD EPYC).", "relaxations with a learned potential, and not DFT (93 atoms): 13 s on one shared H100.", "rev-vdW-DF2 relaxation of a slab, 4 runs (84 to 93 atoms): 28 to 113 s each on 16 vCPUs (AMD EPYC).", "rev-vdW-DF2 single point on a slab, with a search for lower electronic states, 4 runs (84 to 93 atoms): 19 to 313 s each on 16 vCPUs (AMD EPYC).", "r²SCAN+rVV10 single point on a slab, with a search for lower electronic states, 2 runs (84 to 93 atoms): 89 to 136 s each on 16 vCPUs (AMD EPYC).", "optB88-vdW single point on a slab, with a search for lower electronic states, 2 runs (84 to 93 atoms): 42 to 76 s each on 16 vCPUs (AMD EPYC).", "RPBE single point on a slab, with a search for lower electronic states, 2 runs (84 to 93 atoms): 21 to 40 s each on 16 vCPUs (AMD EPYC).", "rev-vdW-DF2 force constants of an adsorbate by finite differences in the DFT code, 2 runs (93 atoms): 392 to 490 s each on 16 vCPUs (AMD EPYC)."]}